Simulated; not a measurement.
{"formula": "MgCd4Te5", "space_group": "I-4m2", "property": "surface energy and band edges", "of": {"face": "(0 0 1)", "terminations": ["half a plane of Cd, with Te at 1.63 Å, Cd at 3.27 Å, Te at 4.90 Å, Cd at 6.54 Å, Te at 8.18 Å and Mg at 9.75 Å beneath it as cut", "half a plane of Cd, with Te at 1.63 Å, Cd at 3.27 Å, Te at 4.91 Å and Mg at 6.49 Å beneath it as cut"]}, "method": {"name": "r²SCAN+rVV10 on a slab, with HSE06 for the band edges that are marked so", "program": "dft", "known_error": "In our tests on ten faces, ionisation energies were on average 0.4 eV off in HSE06 and 0.8 in r²SCAN, and up to 1.1 and 1.7 too low (MgO), and seven faces' affinities 0.3 and 0.4 eV off on average, and up to 0.9 and 1.2; the surface energy is untested."}, "notes": ["The cut leaves half of one plane on each side, and a face that ends in a whole plane can have very different values.", "The cut breaks 9.4 Cd–Te (2.82 Å) bonds per nm², for the two new faces together.", "The slab's two sides differ, so its energy and stress are their means, and any pair of numbers is in the order of the terminations.", "The slab is bare and stoichiometric. A learned potential (PET-OMat) chose its cut and starting positions, from which r²SCAN+rVV10 relaxed it, with its middle held. A reconstruction may have been missed.", "The remaining notes are on the crystal's structure and ground state.", "The gap in r²SCAN+rVV10 is typically 20 to 30% too narrow, by our tests.", "With spin–orbit coupling a gap in r²SCAN+rVV10 is usually too narrow, so it needn't be nearer the real one than the gap without."], "caution": "Some of these results are doubtful; see the notes after them.", "values": {"mean_surface_energy_J_per_m2": 0.45, "ionisation_energy_eV": [5.41, 5.4], "electron_affinity_eV": [3.93, 3.93], "ionisation_energy_hse06_eV": [5.61, 5.6], "electron_affinity_hse06_eV": [3.75, 3.74], "mean_tensile_surface_stress_averaged_over_directions_N_per_m": 0.1, "outer_atoms_move_out_from_slab_middle_A": [{"Cd": -1.51}, {"Cd": -1.5}]}, "structure": {"cell": {"a": 4.602, "c": 32.477}, "sites": [["Mg", "2a", 0, 0, 0], ["Cd", "4e", 0, 0, 0.1997], ["Cd", "4e", 0, 0, 0.4009], ["Te", "2c", 0, 0.5, 0.25], ["Te", "4f", 0, 0.5, 0.0484], ["Te", "4f", 0, 0.5, 0.6494]], "relaxed_in": "r²SCAN+rVV10", "starting_structure": "a calculated one, made by putting other elements into a structure from the Materials Project or the Crystallography Open Database and relaxing it with the learned potential PET-OMat", "slab": {"atoms": 40, "thickness_A": 32.5, "surface_cell": {"a": 6.51, "b": 6.51, "gamma": 90.0}}}, "ground_state": {"method": "r²SCAN+rVV10", "program": "dft", "energy_above_hull_meV_per_atom": 1, "magnetic_order": "none"}, "notes_on_the_results": {"notes": ["Relaxing moves Cd atoms by up to 1.5 Å, so the values are of a face that has rearranged, and may no longer end as it was cut.", "The values leave out spin–orbit coupling, which takes the crystal's gap from 1.47 to 1.22 eV, and can move both band edges.", "Another cut of this face gives 0.45 J/m², as the mean of its two sides."]}, "run_times": {"this_property": ["The learned potential PET-OMat, first guess at the structure, which DFT may not use (10 atoms): 7 s on 4 vCPUs (Intel Xeon).", "The learned potential PET-OMat, screening and relaxations of candidate slabs, 4 runs (at most 128 atoms): from 29 s (1 face) to 4.8 min (14 faces) on 16 vCPUs (Intel Xeon), summing to 6.8 min.", "r²SCAN+rVV10 relaxation in a fixed cell, 2 runs (cell with vacuum): 51 s (20 atoms, 9 k-points, 5 steps) and 3.4 min (50 atoms, 3 k-points, 4 steps) on 4 vCPUs (Intel Xeon 6975P-C).", "r²SCAN+rVV10 relaxation in a fixed cell (50 atoms, 4 k-points, cell with vacuum, 4 steps): 5 s on one H100 GPU.", "r²SCAN+rVV10 single point, 6 runs: from 13 s (10 atoms, 44 k-points) to 2.8 min (50 atoms, 5 k-points, cell with vacuum) on 4 vCPUs, summing to 7.2 min.", "r²SCAN+rVV10 relaxation in a fixed cell, 3 runs (cell with vacuum, 5 steps): from 55 s (40 atoms, 9 k-points) to 2.4 min (80 atoms, 3 k-points) on 16 vCPUs (Intel Xeon), summing to 4.3 min.", "r²SCAN+rVV10 relaxation in a fixed cell (20 atoms, 9 k-points, cell with vacuum, 6 steps): 1.9 min on 4 vCPUs (AMD EPYC 7R43).", "r²SCAN+rVV10 relaxation in a fixed cell (80 atoms, 4 k-points, cell with vacuum, 5 steps): 7 s on one H100 GPU.", "r²SCAN+rVV10 single point, 9 runs (cell with vacuum): from 11 s (50 atoms, 2 k-points) to 8.5 min (50 atoms, 48 k-points) on 16 vCPUs, summing to 19 min.", "r²SCAN+rVV10 single point, 6 runs: from 26 s (20 atoms, 4 k-points, cell with vacuum) to 5.0 min (10 atoms, 720 k-points) on 4 vCPUs (Intel Xeon), summing to 9.3 min.", "r²SCAN+rVV10 single point, 2 runs (cell with vacuum): 5 s (50 atoms, 10 k-points) and 5 s (80 atoms, 5 k-points) on one H100 GPU.", "r²SCAN+rVV10 single point with band energies, 3 runs (cell with vacuum): from 31 s (40 atoms, 16 k-points, bands at 13 k-points) to 3.4 min (80 atoms, 4 k-points, bands at 10 k-points) on 16 vCPUs, summing to 5.6 min.", "r²SCAN+rVV10 single point with band energies, 2 runs (10 atoms, bands at 1 k-point): 7 s (25 k-points) and 14 s (49 k-points) on 4 vCPUs (Intel Xeon).", "r²SCAN+rVV10 single point with band energies (80 atoms, 5 k-points, bands at 13 k-points, cell with vacuum): 10 s on one H100 GPU.", "HSE06 single point (10 atoms, 49 k-points): 13 s on 16 vCPUs (AMD EPYC).", "HSE06 single point, 4 runs (cell with vacuum): from 41 s (20 atoms, 4 k-points) to 3.9 min (50 atoms, 3 k-points) on 16 vCPUs, summing to 6.6 min.", "Together these used 13 vCPU-hours and 32 s of an H100.", "These runs were for 6 cuts of its faces together."]}}